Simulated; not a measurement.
{"formula": "CoPdGa2", "space_group": "P4/mmm", "property": "optical response and colour of a metal", "method": {"name": "r²SCAN", "program": "dft", "known_error": "In our tests on 21 metals, its reflectance near 633 nm missed the measured one by 4 percentage points in the median, but by 19 to 28 in copper, TiN and AuAl₂, and in an earlier test by 38 in VN."}, "notes": ["The spectrum is that of independent particles, without local fields or spin–orbit coupling. The free electrons' damping isn't calculated, but taken as 0.1 eV. The transitions between bands are smeared by 0.1 eV, and their lifetimes, which would smooth peaks and dips, are left out.", "A reflectance is a flat surface's at normal incidence, and the colour is that of its mirror reflection in daylight. They and ε are means over polarisations. The film is free-standing and has that mean ε, and the sunlight is AM1.5G. The sphere is far smaller than the wavelength, and a value for a range is a mean over photon energy. The dip is the lowest clear local minimum from 390 to 750 nm, and its place is only rough.", "These are the figures of the magnetic order that is given, and can change much with that order. The plasma energy and colour can be far off if the moments are false.", "The lowest plasmon is taken as the first energy at which ε₁ rises through zero with an ε₂ under 2, or under 5 if that zero is sharp. The strongest peak of energy loss can lie far higher. Over 8 eV ε₁ often grazes zero, so the plasmon can be many eV wide, and another zero could have counted. Its energy hasn't been tested against measurement.", "The remaining notes are on the crystal's structure and ground state.", "r²SCAN puts the magnetic metals Cr, Fe and Co too low in energy beside many of their compounds, so one that has been made can seem unstable, most of all where that element is among its competing phases.", "r²SCAN can give a metal moments that are too large, or that the real one lacks, and can choose the wrong order."], "values": {"unscreened_plasma_energy_of_free_electrons_eV": 6.11, "least_unscreened_plasma_energy_over_polarisations_eV": 5.46, "polarisation_of_plasmon_and_onset": "across c", "lowest_plasmon_eV": 18.07, "interband_onset_eV": null, "reflectance_percent": {"450 nm": 43, "550 nm": 39, "633 nm": 39, "650 nm": 40}, "permittivity_at_633_nm": {"ε1": 2.3, "ε2": 10}, "dip_in_reflectance": {"wavelength_nm": 570, "reflectance_percent": 39}, "interband_ε2": {"0.5 eV": 25, "0.75 eV": 13, "1 eV": 13, "1.25 eV": 11, "1.5 eV": 9.9, "2 eV": 10, "3 eV": 11, "5 eV": 8.8}, "colour_CIELAB": {"L*": 69, "a*": 0, "b*": -4, "C*": 4}, "sunlight_absorbed_by_an_opaque_piece_percent": 44, "daylight_through_a_10_nm_film_percent": 36, "width_of_hyperbolic_range_eV": 0.0, "absorption_of_a_small_sphere_in_water_um2_per_um3": {"400 to 700 nm": 17, "700 to 1350 nm": 9.7}, "mean_interband_ε2_from_800_to_2500_nm": 13}, "structure": {"cell": {"a": 2.962, "c": 5.977}, "sites": [["Co", "1a", 0, 0, 0], ["Pd", "1b", 0, 0, 0.5], ["Ga", "2h", 0.5, 0.5, 0.2258]], "relaxed_in": "r²SCAN", "starting_structure": "a calculated one from the Alexandria database"}, "ground_state": {"method": "r²SCAN", "program": "dft", "energy_above_hull_meV_per_atom": 47, "magnetic_order": "ferromagnetic"}, "notes_on_the_results": {"notes": ["The free electrons' plasma energy is 6.11 eV (6.4 across c and 5.5 along c). The plasmon is given for light polarised across c, where the crystal conducts best. That polarisation's ε₁ first rises through zero at 1.83 eV, but with an ε₂ of 8.8 that is too damped to count as a plasmon. The lowest zero that is sharp, or has little loss, is the plasmon at 18.07 eV.", "Up to 8 eV, the mean ε₂ of the transitions between bands has local peaks of 14 at 2.6 eV and 11 at 6.0 eV. For light polarised across c, the ε₂ of the transitions between bands is already over 1 at 0.3 eV, the lowest energy that is looked at, so no onset is given. A clear window, in which it stays under 1 just above the plasmon, is looked for only where the plasmon lies under 5 eV.", "At 633 nm, depending on the polarisation, it reflects 38% across c and 41% along c, a contrast of 3 points.", "Between 0.5 and 5 eV, a small sphere of it in water absorbs with its most prominent peak at 1.70 eV, where its cross-section for each volume is 18 μm² per μm³ and ε is −2.6 + 8.4i for the polarisation that absorbs most. By 5 eV that cross-section has risen further, to 36. The sphere's plasmon needs ε₁ near −3.5 and a small ε₂.", "From 3.83 eV to 4.20 eV, ε₁ is negative for one polarisation and positive for another, and that is the widest of several such stretches. But to count as hyperbolic it has to be larger in size than ε₂ in both, and no such range is 0.05 eV wide. Within that stretch it comes nearest at 4.00 eV, where ε is 3.5 + 8.8i across c and −1.0 + 10i along c."]}, "run_times": {"this_property": ["r²SCAN single point with independent-particle optics (4 atoms, 3,872 k-points, 968-point k-mesh for the optics, 60 bands, k·p interpolation between the k-points, spin-polarised): 86 s on 4 vCPUs (Intel Xeon)."]}}